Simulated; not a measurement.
{"formula": "CdP2", "space_group": "Pna2_1", "property": "point defect", "of": {"defect": "Ge on P's site", "site": ["P", "4a", 0.12, 0.4409, 0.3456]}, "method": {"name": "HSE06 supercell at one k-point, with the atoms held where r²SCAN left them after a search in PBEsol, and corrected for its size", "program": "VASP 6.6.1, with our DFT code for the band gap and the permittivities, and pydefect 0.10.1 for the correction", "known_error": "Only two deep acceptors' levels were checked, which were 0.06 and 0.13 eV deeper than measured."}, "notes": ["Only the nearest neighbours are listed, so longer bonds may be left out.", "The remaining notes are on the crystal's structure and ground state.", "The gap in r²SCAN is typically 20 to 30% too narrow, by our tests."], "caution": "Some of these results are doubtful; see the notes after them.", "values": {"host_band_gap_eV": 2.11, "stable_charges": [1, 0, -1], "transition_levels": [{"charges": "+1/0", "above_valence_band_eV": 0.17, "below_conduction_band_eV": 1.94}, {"charges": "0/-1", "above_valence_band_eV": 0.72, "below_conduction_band_eV": 1.4}]}, "structure": {"cell": {"a": 9.931, "b": 5.434, "c": 5.202}, "sites": [["Cd", "4a", 0.1522, 0.1009, 0], ["P", "4a", 0.0065, 0.726, 0.1489], ["P", "4a", 0.12, 0.4409, 0.3456]], "relaxed_in": "r²SCAN", "starting_structure": "a measured one from the Crystallography Open Database"}, "ground_state": {"method": "r²SCAN", "program": "our DFT code", "energy_above_hull_meV_per_atom": 0, "magnetic_order": "none"}, "notes_on_the_results": {"notes": ["Charges from +1 to −1 were calculated, in a supercell of 48 atoms whose images lie 10.9 Å apart. There, at one mean-value k-point, away from Γ, VASP relaxed eight defect structures with PBEsol, and then, with r²SCAN, the best at each charge that the defect held. A relaxation stops, often at its first step in the second functional, once it is predicted to gain under 4 meV more in the first or 8 meV in the second, and that gain is counted. One that runs out of steps may have up to 50 meV left. The size correction (after Kumagai and Oba) uses a static permittivity of 10.4 to 11.0 by axis. Of two sites it is on the one that is lowest at a charge of −1, by 0.09 eV in PBEsol. Its other charges were started only there, and on another site its levels may differ.", "VASP then ran HSE06 on three of the defect's structures and on the perfect cell, with the atoms held. Those are the states that were stable in r²SCAN or might become so, and the hybrid hasn't tested any other charge. The valence-band top is the perfect cell's highest level, moved by r²SCAN's step from its k-point to the true top, and the gap of 2.1 eV is HSE06's by our DFT code.", "As the Fermi level rises through the gap, the defect's charge goes from +1 to 0, then −1. (+1/0) lies 0.17 eV above the valence-band top and 1.94 eV below the conduction-band bottom. (0/−1) lies 0.72 eV above the valence-band top and 1.40 eV below the conduction-band bottom.", "Counting from the valence-band top, the study from r²SCAN's energies, in the same gap, has (+1/0) at 0.09 eV; (0/−1) at 0.72 eV.", "At a charge of −1, it has 2 P at 2.33 Å and 2 Cd at 2.54 to 2.57 Å, where P had 2 P at 2.17 to 2.21 Å and 2 Cd at 2.55 to 2.60 Å. At a charge of 0, with one unpaired electron and 41% of the atoms' spin on one Ge, it has 2 P at 2.32 Å and 2 Cd at 2.65 Å, where P had 2 P at 2.17 to 2.21 Å and 2 Cd at 2.55 to 2.60 Å. At a charge of +1, it has 2 P at 2.27 Å and 1 Cd at 2.62 Å, where P had 2 P at 2.17 to 2.21 Å and 2 Cd at 2.55 to 2.60 Å, and lies 0.7 Å off the site.", "Another form of this crystal is 1 meV per atom lower, so this one may be unstable to a distortion that this supercell can't hold."]}, "run_times": {"this_property": ["Our DFT code, r²SCAN single point (12 atoms, 36 k-points): 11 s on 4 vCPUs (AMD EPYC).", "Our DFT code, HSE06 single point with band energies (12 atoms, 54 k-points, bands at 8 k-points): 2.1 min on 16 vCPUs (AMD EPYC).", "Our DFT code, r²SCAN single point with band energies (12 atoms, 64 k-points, bands at 4 k-points): 14 s on 4 vCPUs (AMD EPYC).", "Our DFT code, r²SCAN DFPT Γ-point phonons, permittivity and Born charges with their ground state (12 atoms, 75 k-points, 75-point k-mesh for the density and further k-points of its own for the field's response): 48 s on 16 vCPUs (AMD EPYC).", "pydefect, finite-size charge corrections, 9 runs: 2 s each on 4 vCPUs (AMD EPYC), summing to 18 s.", "Its runs, timed or not, include those on the perfect crystal, and the semilocal search for the defect's structures."]}}